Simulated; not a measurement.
{"formula": "Ba3HoRu2O9", "space_group": "P6_3/mmc", "property": "electronic permittivity and Born charges", "method": {"name": "HSE06 perturbation theory, with the ions held, on the structure from r²SCAN, in its magnetic order", "program": "our DFT code", "known_error": "In our tests of HSE06 on 15 magnetic insulators, beside four in which it gave no value or didn't finish, the electronic permittivity was typically 6% from the measured one, and no crystal's mean error was much over 10%, except in two compounds of Eu, whose values were 20 and 51% too high, but no tested crystal had 4f in the core or had a moment on a 4d or 5d metal."}, "notes": ["The indices and the reflectance, at normal incidence, hold well below the gap and above the vibrations, and the polarisability is by Clausius and Mossotti's relation. A single permittivity is a mean over directions, and the single index and the reflectance follow from the mean electronic permittivity. The principal indices are listed lowest first, and the birefringence is their spread.", "Tensors have x along a and y in the plane of a and b, and a Born tensor is that of the atom at its site's listed position, with a row for each direction of the field. An element's sites are numbered in the structure's order.", "The structure's stability wasn't tested in HSE06.", "The remaining notes are on the crystal's structure and ground state.", "Ho is calculated as trivalent, with its 4f electrons held in the core, so their moment and levels are left out. Its PAW file is pslibrary's, regenerated with an added f projector that was set by agreement with VASP.", "r²SCAN can choose the wrong magnetic order, or give one to a crystal that really has none."], "caution": "Some of these results are doubtful; see the notes after them.", "structure": {"cell": {"a": 5.903, "c": 14.422}, "sites": [["Ba", "2b", 0, 0, 0.25], ["Ba", "4f", "1/3", "2/3", 0.0974], ["Ho", "2a", 0, 0, 0], ["Ru", "4f", "1/3", "2/3", 0.6615], ["O", "6h", 0.5111, 0.0222, 0.25], ["O", "12k", 0.1754, 0.3508, 0.5881]], "relaxed_in": "r²SCAN", "starting_structure": "a measured one from the Crystallography Open Database"}, "values": {"electronic_permittivity": 5.6, "refractive_index": 2.37, "principal_refractive_indices": [2.184, 2.184, 2.697], "birefringence": 0.513, "reflectance_below_the_gap": 0.165, "electronic_polarisability_Å3_per_formula_unit": 31.5, "electronic_permittivity_tensor": [[4.77, 0, 0], [0, 4.77, 0], [0, 0, 7.27]], "born_charges_e": [{"site": "Ba1", "mean": 2.41, "tensor": [[3.01, 0, 0], [0, 3.01, 0], [0, 0, 1.19]]}, {"site": "Ba2", "mean": 3.0, "tensor": [[2.89, 0, 0], [0, 2.89, 0], [0, 0, 3.23]]}, {"site": "Ho", "mean": 6.25, "tensor": [[5.4, 0, 0], [0, 5.4, 0], [0, 0, 7.93]]}, {"site": "Ru", "mean": 4.46, "tensor": [[4.24, 0, 0], [0, 4.24, 0], [0, 0, 4.91]]}, {"site": "O1", "mean": -1.88, "tensor": [[-1.56, 0, 0], [0, -2.77, 0], [0, 0, -1.31]]}, {"site": "O2", "mean": -2.99, "tensor": [[-1.72, 0, 0], [0, -3.67, -1.47], [0, -2.61, -3.58]]}]}, "ground_state": {"method": "r²SCAN", "program": "our DFT code", "energy_above_hull_meV_per_atom": 0, "magnetic_order_without_4f_moments": "antiferromagnetic"}, "notes_on_the_results": {"notes": ["Where the gap without exact exchange is narrow or closed, as it is here, HSE06's electronic permittivity can be far off.", "The remaining notes are on the crystal's structure and ground state.", "Without a U, the gap in r²SCAN of a compound with moments on an open d shell can be several times too narrow.", "The ground state leaves out spin–orbit coupling, which is strong on Ru, and can change or remove the moments, and with them the order and any gap."]}, "run_times": {"this_property": ["Our DFT code, HSE06 single point (30 atoms, 32 k-points, spin-polarised): 9.4 min on 16 vCPUs (AMD EPYC).", "Our DFT code, HSE06 DFPT permittivity and Born charges with their ground state (30 atoms, 32 k-points, spin-polarised): 40 min on 32 vCPUs (AMD EPYC).", "Together these used 24 vCPU-hours."]}}